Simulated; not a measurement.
{"formula": "SrTiRhP2", "space_group": "I-4m2", "property": "electric field gradients and quadrupole couplings", "method": {"name": "r²SCAN", "program": "dft", "known_error": "In our tests on 74 crystals, 83 quadrupole couplings of various elements lay typically 10% from the measured ones, and within 25% four times in five, though small ones can be far off."}, "notes": ["The gradients are for atoms at rest. Vzz is the tensor's principal value of largest size. A coupling is the size of eQVzz/h, for the isotope's tabulated quadrupole moment Q (Stone, IAEA, INDC(NDS)-0833, 2021)."], "caution": "Some of these results are doubtful; see the notes after them.", "structure": {"cell": {"a": 3.938, "c": 12.524}, "sites": [["Sr", "2a", 0, 0, 0], ["Ti", "2c", 0, 0.5, 0.25], ["Rh", "2d", 0, 0.5, 0.75], ["P", "4e", 0, 0, 0.3629]], "relaxed_in": "r²SCAN", "starting_structure": "a calculated one from the Alexandria database"}, "values": {"sites": {"Sr": {"Vzz_1e21_V_per_m2": -3.1, "asymmetry": 0.0, "isotope": "87Sr", "quadrupole_coupling_size_MHz": 22.8, "highest_NQR_line_MHz": 3.8}, "Ti": {"Vzz_1e21_V_per_m2": 4.1, "asymmetry": 0.0, "Vzz_axis": "along c", "isotope": "49Ti", "quadrupole_coupling_size_MHz": 24.5, "highest_NQR_line_MHz": 5.25}, "Rh": {"Vzz_1e21_V_per_m2": 5.01, "asymmetry": 0.0}, "P": {"Vzz_1e21_V_per_m2": 4.55, "asymmetry": 0.76}}}, "ground_state": {"method": "r²SCAN", "program": "dft", "energy_above_hull_meV_per_atom": 69, "magnetic_order": "none"}, "notes_on_the_results": {"notes": ["At Sr, Rh and P, a coarser mesh of k-points may change the gradient by up to a quarter, or by 0.04 × 10²¹ V/m² where it is small."]}, "run_times": {"this_property": ["r²SCAN single point with electric field gradients, 2 runs (5 atoms): 23 s (1,944 k-points) and 37 s (3,969 k-points) on 4 vCPUs (AMD EPYC)."]}}